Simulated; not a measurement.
{"molecule": "Ni(CNMe)", "what": "How (methyl isocyanide)nickel ionises, takes up an electron and breaks into ions, in the gas", "formula": "C2H3NNi", "ligands": {"CNMe": "methyl isocyanide"}, "about": "Each species is calculated as one molecule in vacuum, in its lowest form found. Molecules are chosen to fill series, and some have never been made.", "series": ["The ions of M(CNMe), in the gas", "The ions of NiL (L neutral), in the gas", "The ions of Ni(CO)ₙ(CNMe), in the gas", "Ions by the loss of CNMe from M(CNMe), in the gas", "Ions by the loss of L from NiL (L neutral), in the gas", "Ions by the loss of CNMe from Ni(CO)ₙ(CNMe), in the gas"], "method": {"program": "PySCF 2.15.1, with density fitting. Our own code converges most of its orbitals, by direct minimisation, moves the atoms, and does some of its sums in a faster order.", "structures": "Relaxed in ωB97X-D3(BJ) and def2-TZVP (def2-SVP on C and H past 12 atoms), with core potentials beyond Kr, and with diffuse s and p functions for an anion. Differences of its forces gave the harmonic vibrations. Hirshfeld's charges and spins rest on spherical, spin-restricted Hartree–Fock atoms in their ground configurations, with fractional fillings.", "search": "A neutral's shapes, conformers and spins were searched with the learned potential OrbMol-v2, and then with DFT. Each ion was relaxed in its likely spins, first in def2-SVP, from the neutral's structure, from forms that the potential proposed and, with up to 8 atoms, from stretched and bent ones. It's the lowest form that any start reached, even if its bonds changed. Other isomers weren't searched for, and may lie lower.", "energies": "Differences of single points on those structures, with all electrons and scalar relativity (X2C), in x2c-TZVPPall with diffuse s, p and d functions (on H, x2c-TZVPall with a diffuse s). Each electronic state is the lowest found in ωB97X-D3(BJ), and the other methods start from it. Open shells are unrestricted, and so is a singlet where that was found to lower it. The main method is ωB97M-V, whose VV10 term is added after convergence, and B2GP-PLYP is a double hybrid. Each species has the spin that is lowest in ωB97M-V, unless all three other functionals put another lower. PBE0, and r²SCAN more so, tend to spread a hole or an extra electron too widely, which makes such ions too stable. An anion counts only if it holds its electron, in ωB97M-V and at its own structure, since the energy of one that doesn't depends on the basis.", "CCSD(T)": "On BHandHLYP's determinant of the same state, in x2c-QZVPPall with diffuse s to f functions (on H, x2c-TZVPPall with diffuse s and p). The empty orbitals are cut to the natural ones with fillings over about 10⁻⁴, and MP2 adds the rest. The valence is correlated, with the outer core of groups 1 to 12 and the filled d shell of groups 13 and 14. It isn't extrapolated to a complete basis.", "shared_terms": "Every method's value includes the same spin–orbit shift, from two-component X2C with Boettger's screening, in a split-valence basis, with 30% exact and 70% non-collinear Slater exchange, whose spin part is scaled where a transition metal's spin would otherwise change. In tests that scaling itself lowered a state by up to 0.14 eV (2% of an ionisation energy), and which states had it isn't recorded. The shift can also miss much of a degenerate level's lowering, which matters most in small radicals of heavy metals. Adiabatic values and thresholds are for 0 K, with the same unscaled zero-point energies. Vertical ones have none. An affinity is positive where the anion lies below the neutral.", "neutrals_whose_search_was_refined_in_PBE0-D3(BJ)_in_dft": ["CNMe"]}, "checks_against_measurements": ["On 24 measured vertical ionisation energies of transition metals' compounds (d⁰ and d¹⁰ halides and oxides, metallocenes and two carbonyls), ωB97M-V is off by a mean of 0.22 eV (2.3%), which passes the limit of 5% that was set beforehand, as do its trends. It had no case like this one, so this counts as unchecked.", "On 23 measured adiabatic ionisation energies of transition metals' compounds (small oxides, carbonyls, Cp compounds and three monofluorides), ωB97M-V is off by a mean of 0.22 eV (2.9%), which passes the limit of 5% that was set beforehand, as do its trends. It had no case like this one, so this counts as unchecked.", "On 36 measured adiabatic electron affinities of transition metals' compounds (mostly oxides and carbonyls, with only two halides), ωB97M-V is off by a mean of 0.20 eV (9.8%), which passes the limit of 12% that was set beforehand, as do its trends. It had no case like this one, so this counts as unchecked.", "On 14 measured vertical detachment energies (two thirds of them of metal halides' closed-shell anions), ωB97M-V is off by a mean of 0.13 eV (2.7%), but that is too few to judge. It gave no value for 1 more. Its mean signed error is -2.0%, and its largest is 0.22 eV. Its differences between related molecules are 17% off, and 5 of the 5 that are clearly not zero have the right sign. The other methods' mean errors are PBE0-D3(BJ) 11.1% on 14, r²SCAN-D4 15.0% on 14, B2GP-PLYP-D3(BJ) 5.4% on 14, CCSD(T) 1.2% on 14.", "On 16 measured thresholds of dissociative ionisation (of halomethanes, three hydrides and three carbonyls), ωB97M-V is off by a mean of 0.25 eV (2.1%), which passes the limit of 3% that was set beforehand, as do its trends. It had no case like this one, so this counts as unchecked.", "Vertical affinities and the other thresholds have no check of their own."], "check_of_the_search": "120 of these molecules, of up to 25 atoms, were drawn at random and calculated again from other starts, with twice the search. Of 63 main-group ones, 59 kept their ionisation energies and adiabatic affinity within 0.05 eV (about 0.5% of an ionisation energy), and in 1 a value changed by over 0.2 eV or only one search found the ion. Of 57 with a transition metal, 54 kept their ionisation energies and adiabatic affinity within 0.05 eV (about 0.5% of an ionisation energy), and in none a value changed by over 0.2 eV or only one search found the ion.", "check_in_a_second_code": "Psi4 1.11 repeated ωB97M-V's single points for 56 small molecules drawn at random, from its own first guess and with no search for the electronic state. Of 99 adiabatic ionisation energies and affinities, 88 agree within 0.02 eV (about 0.2% of an ionisation energy, or 1% of an affinity), and 9 differ by over 0.1 eV. In 8 of those Psi4's total energies are the higher, as they would be if it stopped in a higher state. The median difference is 0.3 meV. ", "doubts": ["Some of these results are doubtful; see the notes after them."], "ionisation": {"vertical_ionisation_energy": {"eV": {"ωB97M-V": 5.97, "PBE0-D3(BJ)": 6.06, "r²SCAN-D4": 6.61, "B2GP-PLYP-D3(BJ)": 7.27, "CCSD(T)": 6.53}, "agreement": "They agree on its sign, and span 1.30 eV (22% of ωB97M-V's).", "of_which_eV": {"spin–orbit": -0.01}}, "adiabatic_ionisation_energy": {"eV": {"ωB97M-V": 5.7, "PBE0-D3(BJ)": 5.89, "r²SCAN-D4": 6.6, "B2GP-PLYP-D3(BJ)": 7.09, "CCSD(T)": 6.38}, "agreement": "They agree on its sign, and span 1.39 eV (24% of ωB97M-V's).", "of_which_eV": {"zero-point": 0.01, "spin–orbit": -0.01}}, "the_ion's_relaxation_from_the_neutral's_structure_in_ωB97M-V_eV": -0.28, "the_orbital_that_is_emptied_in_ωB97M-V": {"percent_on": {"Ni 3d": 68, "Ni 4s": 29}, "rms_radius_Å": 1.2, "without_that_electron_it_is_a": "doublet"}}, "attachment": {"adiabatic_electron_affinity": {"eV": {"ωB97M-V": 0.04, "PBE0-D3(BJ)": 0.28, "r²SCAN-D4": 0.43, "B2GP-PLYP-D3(BJ)": -1.29, "CCSD(T)": -0.07}, "agreement": "They disagree on its sign, and span 1.72 eV.", "of_which_eV": {"zero-point": 0.04, "spin–orbit": 0.01}}, "anion's_vertical_detachment_energy": {"eV": {"ωB97M-V": 0.36, "PBE0-D3(BJ)": 0.6, "r²SCAN-D4": 0.66, "B2GP-PLYP-D3(BJ)": -1.2, "CCSD(T)": 0.18}, "agreement": "They disagree on its sign, and span 1.86 eV (517% of ωB97M-V's).", "of_which_eV": {"spin–orbit": 0.0}}, "the_extra_electron's_orbital_in_the_relaxed_anion_in_ωB97M-V": {"percent_on": {"Ni 4s": 47, "Ni 3d": 10, "C 2s": 8, "beyond the free atoms' filled and partly filled shells": 33}, "rms_radius_Å": 2.3, "without_that_electron_it_is_a": "singlet"}, "notes": ["At the neutral's structure, Ni(CNMe)⁻ isn't bound in these calculations, so no vertical affinity is given."]}, "breaking": {"a_threshold_is": "The least energy that an electron has to bring, for two parts at rest in their lowest forms. An ion can appear later than that, since no barrier or rate of breaking is calculated, and attachment happens only at the molecule's resonances, which aren't calculated either. A negative threshold means that the step gives out energy. To break a bond into neutrals or an ion pair, an electron usually has to excite the molecule first, which can take several eV more than the energy given. Only the breaks that are listed were calculated, and another, such as one within a ligand or the loss of H2 or HX, may need less.", "breaks": [{"parts": [{"species": "Ni", "name": "nickel atom", "spins": {"Ni": "triplet", "Ni⁺": "doublet", "Ni⁻": "doublet"}, "in_ωB97M-V_eV": {"adiabatic ionisation energy": 7.5, "adiabatic electron affinity": 1.06}}, {"species": "CNMe", "name": "methyl isocyanide", "spins": {"CNMe": "singlet", "CNMe⁺": "doublet", "CNMe⁻": "doublet"}, "in_ωB97M-V_eV": {"adiabatic ionisation energy": 11.43, "adiabatic electron affinity, to CNMe⁻ (as loosely held pieces)": -0.23}, "notes": ["CNMe⁻ has 1 stretched or broken N–C bond (3.40 Å). Without the long bond, its pieces are CN (Hirshfeld charge -0.92) and CH3 (Hirshfeld charge -0.08).", "In the search's def2-SVP, the lowest form with the neutral's bonds is a doublet 0.9 eV higher, which may not be a minimum."]}], "thresholds": [{"bond dissociation energy at 0 K": "Ni(CNMe) → Ni + CNMe", "eV": {"ωB97M-V": 1.23, "PBE0-D3(BJ)": 1.32, "r²SCAN-D4": 1.92, "B2GP-PLYP-D3(BJ)": 2.61, "CCSD(T)": 2.0}, "agreement": "They agree on its sign, and span 1.38 eV (112% of ωB97M-V's).", "of_which_eV": {"zero-point": -0.05, "spin–orbit": -0.02}}, {"dissociative ionisation": "e⁻ + Ni(CNMe) → Ni⁺ + CNMe + 2 e⁻", "eV": {"ωB97M-V": 8.73, "PBE0-D3(BJ)": 9.15, "r²SCAN-D4": 10.2, "B2GP-PLYP-D3(BJ)": 10.26, "CCSD(T)": 9.59}, "agreement": "They agree on its sign, and span 1.53 eV (18% of ωB97M-V's).", "of_which_eV": {"zero-point": -0.05, "spin–orbit": -0.04}, "dissociation_energy_of_Ni(CNMe)⁺_into_these_in_ωB97M-V_eV": 3.03}, {"dissociative ionisation": "e⁻ + Ni(CNMe) → Ni + CNMe⁺ + 2 e⁻", "eV": {"ωB97M-V": 12.67, "PBE0-D3(BJ)": 12.51, "r²SCAN-D4": 12.99, "B2GP-PLYP-D3(BJ)": 13.88, "CCSD(T)": 13.25}, "agreement": "They agree on its sign, and span 1.37 eV (11% of ωB97M-V's).", "of_which_eV": {"zero-point": -0.04, "spin–orbit": -0.02}, "dissociation_energy_of_Ni(CNMe)⁺_into_these_in_ωB97M-V_eV": 6.96}, {"dissociative attachment": "e⁻ + Ni(CNMe) → Ni⁻ + CNMe", "eV": {"ωB97M-V": 0.17, "PBE0-D3(BJ)": 0.32, "r²SCAN-D4": 0.95, "B2GP-PLYP-D3(BJ)": 1.61, "CCSD(T)": 0.82}, "agreement": "They agree on its sign, and span 1.44 eV (847% of ωB97M-V's).", "of_which_eV": {"zero-point": -0.05, "spin–orbit": -0.03}, "dissociation_energy_of_Ni(CNMe)⁻_into_these_in_ωB97M-V_eV": 0.21}, {"dissociative attachment": "e⁻ + Ni(CNMe) → Ni + CNMe⁻ (as loosely held pieces)", "eV": {"ωB97M-V": 1.46, "PBE0-D3(BJ)": 1.64, "r²SCAN-D4": 2.02, "B2GP-PLYP-D3(BJ)": 2.78, "CCSD(T)": 2.16}, "agreement": "They agree on its sign, and span 1.32 eV (90% of ωB97M-V's).", "of_which_eV": {"zero-point": -0.3, "spin–orbit": -0.02}, "dissociation_energy_of_Ni(CNMe)⁻_into_these_in_ωB97M-V_eV": 1.51}, {"ion pair": "e⁻ + Ni(CNMe) → Ni⁺ + CNMe⁻ (as loosely held pieces) + e⁻", "eV": {"ωB97M-V": 8.97, "PBE0-D3(BJ)": 9.47, "r²SCAN-D4": 10.3, "B2GP-PLYP-D3(BJ)": 10.43, "CCSD(T)": 9.75}, "agreement": "They agree on its sign, and span 1.46 eV (16% of ωB97M-V's).", "of_which_eV": {"zero-point": -0.3, "spin–orbit": -0.04}}]}], "notes": ["In ωB97M-V the lowest dissociative ionisation here is e⁻ + Ni(CNMe) → Ni⁺ + CNMe + 2 e⁻, at 8.73 eV. It's the lowest in the other methods too.", "In ωB97M-V the lowest dissociative attachment here is e⁻ + Ni(CNMe) → Ni⁻ + CNMe, at 0.17 eV. It's the lowest in the other methods too."]}, "structures": [{"species": "Ni(CNMe)", "spin": "singlet", "spins_relaxed": ["singlet", "triplet"], "starts_relaxed": {"by the learned potential": 98, "by DFT": 10}, "in_ωB97X-D3(BJ)": {"parts": [{"part": "Ni", "count": 1, "Hirshfeld_charge_e": -0.04}, {"part": "CNMe", "count": 1, "distances_Å": {"Ni–C": 1.712}, "Hirshfeld_charge_e": 0.04}], "zero_point_energy_eV": 1.286, "harmonic_wavenumbers_cm⁻¹": "98 100 332 332 455 1057 1149 1150 1464 1499 1500 2249 3068 3146 3146", "atoms_Å": "Ni 0.000 0.000 0.000; C 0.863 0.211 1.463; N 1.454 0.356 2.464; C 2.171 0.535 3.673; H 1.603 1.176 4.351; H 3.136 1.002 3.468; H 2.338 -0.431 4.153"}}, {"species": "Ni(CNMe)⁺", "spin": "doublet", "⟨S²⟩_in_ωB97M-V": 0.75, "spins_relaxed": ["doublet", "quartet"], "starts_relaxed": {"by the learned potential": 22, "by DFT": 4}, "in_ωB97X-D3(BJ)": {"parts": [{"part": "Ni", "count": 1, "Hirshfeld_charge_e": 0.62, "Hirshfeld_spin": 0.98}, {"part": "CNMe", "count": 1, "distances_Å": {"Ni–C": 1.91}, "Hirshfeld_charge_e": 0.38, "Hirshfeld_spin": 0.02}], "zero_point_energy_eV": 1.301, "harmonic_wavenumbers_cm⁻¹": "147 148 326 384 384 957 1151 1151 1456 1484 1484 2412 3099 3198 3198", "atoms_Å": "Ni 0.000 0.000 0.000; C 0.960 0.240 1.633; N 1.536 0.384 2.614; C 2.257 0.564 3.842; H 1.661 1.192 4.503; H 3.208 1.043 3.616; H 2.421 -0.414 4.292"}}, {"species": "Ni(CNMe)⁻", "spin": "doublet", "⟨S²⟩_in_ωB97M-V": 1.28, "starts_relaxed": {"by the learned potential": 18, "by DFT": 4}, "in_ωB97X-D3(BJ)": {"parts": [{"part": "Ni", "count": 1, "Hirshfeld_charge_e": -0.59, "Hirshfeld_spin": 1.48}, {"part": "CNMe", "count": 1, "distances_Å": {"Ni–C": 1.75}, "Hirshfeld_charge_e": -0.41, "Hirshfeld_spin": -0.48}], "zero_point_energy_eV": 1.243, "harmonic_wavenumbers_cm⁻¹": "109 113 292 362 436 1010 1116 1126 1427 1497 1499 1867 3016 3087 3091", "atoms_Å": "Ni 0.000 0.000 0.000; C 0.994 0.560 1.327; N 1.687 0.913 2.276; C 2.080 0.047 3.377; H 1.719 0.464 4.323; H 3.172 -0.006 3.435; H 1.682 -0.969 3.262"}}], "notes_on_the_results": {"doubts": ["ωB97M-V is 0.85 eV from CCSD(T) for e⁻ + Ni(CNMe) → Ni⁺ + CNMe + 2 e⁻ (and over 0.35 eV for the vertical ionisation energy, the adiabatic ionisation energy and 5 more thresholds), so the main value is unsure.", "CCSD(T) is unsure, since its triples move it by 1.30 eV for e⁻ + Ni(CNMe) → Ni⁺ + CNMe + 2 e⁻ (and over 0.6 eV for the vertical ionisation energy, the adiabatic ionisation energy and 5 more thresholds).", "The double hybrid lies 1.56 eV outside the other functionals' range for the anion's vertical detachment energy (and over 0.6 eV for the vertical ionisation energy, the adiabatic electron affinity and 4 thresholds). Either side may be wrong, as where one determinant describes a species badly.", "In ωB97M-V, Ni(CNMe)⁻ is a mixture of spins (⟨S²⟩ is 1.28, against 0.75 for a pure doublet), and no energy is corrected for that.", "In r²SCAN-D4, Ni slid away from the electronic state that it started in."]}, "run_times": ["search over shapes, conformers and spins, with the learned potential OrbMol-v2 (7 atoms): 50 s on 4 vCPUs (AMD EPYC).", "ωB97X-D3(BJ) relaxations of a neutral species, with its vibrations, and its single points in four functionals and with spin–orbit coupling, and its ions at that structure, its Hartree–Fock orbitals and its dipole in small fields, in PySCF, 3 runs (1 to 7 atoms): 98 to 890 s each on 4 vCPUs (AMD EPYC).", "CCSD(T) in a quadruple-zeta basis, in PySCF, 5 runs (7 atoms): 93 to 1,481 s each on 16 vCPUs (AMD EPYC).", "search over the ions' shapes, conformers and spins, with the learned potential OrbMol-v2, 2 runs (6 to 7 atoms): 18 s each on 4 vCPUs (Intel Xeon).", "ωB97X-D3(BJ) relaxations of a cation, with its vibrations, and its single points in four functionals and with spin–orbit coupling, in PySCF, 3 runs (1 to 7 atoms): 45 to 389 s each on 4 vCPUs (AMD EPYC).", "ωB97X-D3(BJ) relaxations of an anion, with its vibrations, and its single points in four functionals and with spin–orbit coupling, in PySCF, 3 runs (1 to 7 atoms): 99 to 903 s each on 4 vCPUs (AMD EPYC).", "CCSD(T) in a quadruple-zeta basis, in PySCF, 6 runs (1 to 6 atoms): 16 to 83 s each on 4 vCPUs (AMD EPYC, Intel Xeon).", "a repeat of a neutral's Hartree–Fock orbitals, in PySCF (7 atoms): 9 s on 16 vCPUs (AMD EPYC)."]}